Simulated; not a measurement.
{"formula": "Fe3Co4Zn", "space_group": "P4/mmm", "property": "optical response and colour of a metal", "method": {"name": "r²SCAN", "program": "dft", "known_error": "In our tests on 21 metals, its reflectance near 633 nm missed the measured one by 4 percentage points in the median, but by 19 to 28 in copper, TiN and AuAl₂, and in an earlier test by 38 in VN."}, "notes": ["The spectrum is that of independent particles, without local fields or spin–orbit coupling. The free electrons' damping isn't calculated, but taken as 0.1 eV. The transitions between bands are smeared by 0.1 eV, and their lifetimes, which would smooth peaks and dips, are left out.", "A reflectance is a flat surface's at normal incidence, and the colour is that of its mirror reflection in daylight. They and ε are means over polarisations. The film is free-standing and has that mean ε, and the sunlight is AM1.5G. The sphere is far smaller than the wavelength, and a value for a range is a mean over photon energy. The dip is the lowest clear local minimum from 390 to 750 nm, and its place is only rough.", "These are the figures of the magnetic order that is given, and can change much with that order. The plasma energy and colour can be far off if the moments are false.", "The lowest plasmon is taken as the first energy at which ε₁ rises through zero with an ε₂ under 2, or under 5 if that zero is sharp. The strongest peak of energy loss can lie far higher. Over 8 eV ε₁ often grazes zero, so the plasmon can be many eV wide, and another zero could have counted. Its energy hasn't been tested against measurement.", "The remaining notes are on the crystal's structure and ground state.", "r²SCAN puts the magnetic metals Cr, Fe and Co too low in energy beside many of their compounds, so one that has been made can seem unstable, most of all where that element is among its competing phases.", "r²SCAN can give a metal moments that are too large, or that the real one lacks, and can choose the wrong order."], "values": {"unscreened_plasma_energy_of_free_electrons_eV": 5.85, "least_unscreened_plasma_energy_over_polarisations_eV": 5.77, "polarisation_of_plasmon_and_onset": "none, as they are those of the mean ε", "lowest_plasmon_eV": 15.57, "interband_onset_eV": null, "reflectance_percent": {"450 nm": 55, "550 nm": 57, "633 nm": 59, "650 nm": 59}, "permittivity_at_633_nm": {"ε1": -2.4, "ε2": 25}, "dip_in_reflectance": {"wavelength_nm": 490, "reflectance_percent": 54}, "interband_ε2": {"0.5 eV": 20, "0.75 eV": 9.2, "1 eV": 15, "1.25 eV": 26, "1.5 eV": 30, "2 eV": 24, "3 eV": 20, "5 eV": 4.8}, "plasmonic_quality_−ε1/ε2_at_633_nm": 0.09, "colour_CIELAB": {"L*": 80, "a*": 2, "b*": 2, "C*": 3}, "sunlight_absorbed_by_an_opaque_piece_percent": 39, "daylight_through_a_10_nm_film_percent": 20, "width_of_hyperbolic_range_eV": 0.0, "absorption_of_a_small_sphere_in_water_um2_per_um3": {"400 to 700 nm": 12, "700 to 1350 nm": 5.1}, "mean_interband_ε2_from_800_to_2500_nm": 19}, "structure": {"cell": {"a": 4, "c": 5.669}, "sites": [["Fe", "1a", 0, 0, 0], ["Fe", "1b", 0, 0, 0.5], ["Fe", "1c", 0.5, 0.5, 0], ["Co", "4i", 0, 0.5, 0.2423], ["Zn", "1d", 0.5, 0.5, 0.5]], "relaxed_in": "r²SCAN", "starting_structure": "a calculated one from the Alexandria database"}, "ground_state": {"method": "r²SCAN", "program": "dft", "energy_above_hull_meV_per_atom": 29, "magnetic_order": "ferromagnetic"}, "notes_on_the_results": {"notes": ["The free electrons' plasma energy is 5.85 eV (5.8 across c and 6.0 along c). The mean ε₁ first rises through zero at 1.02 eV, but with an ε₂ of 20 that is too damped to count as a plasmon. The lowest zero that is sharp, or has little loss, is the plasmon at 15.57 eV.", "Up to 8 eV, the mean ε₂ of the transitions between bands has local peaks of 31 at 1.6 eV and 6.0 at 7.0 eV. It is already over 1 at 0.3 eV, the lowest energy that is looked at, so no onset is given. A clear window, in which it stays under 1 just above the plasmon, is looked for only where the plasmon lies under 5 eV.", "At 633 nm, by axis, ε is −4.3 + 24i across c and 1.5 + 26i along c. Depending on the polarisation, it reflects 60% across c and 57% along c, a contrast of 3 points.", "Between 0.5 and 5 eV, a small sphere of it in water absorbs with its most prominent peak at 0.96 eV, where its cross-section for each volume is 6.1 μm² per μm³ and ε is −4.4 + 17i for the polarisation that absorbs most. By 5 eV that cross-section has risen further, to 111. The sphere's plasmon needs ε₁ near −3.5 and a small ε₂.", "From 1.58 eV to 2.07 eV, ε₁ is negative for one polarisation and positive for another, and that is the widest of several such stretches. But to count as hyperbolic it has to be larger in size than ε₂ in both, and no such range is 0.05 eV wide. Within that stretch it comes nearest at 1.69 eV, where ε is −3.3 + 30i across c and 3.5 + 30i along c.", "The remaining notes are on the crystal's structure and ground state.", "Another structure of this formula, one from our own calculations in space group R-3m, lies 8 meV per atom below the crystal."]}, "run_times": {"this_property": ["r²SCAN single point with independent-particle optics (8 atoms, 972 k-points, 486-point k-mesh for the optics, 142 bands, k·p interpolation between the k-points, spin-polarised): 3.0 min on 4 vCPUs (AMD EPYC)."]}}